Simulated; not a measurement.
{"formula": "Tl3Er2ScTe6", "space_group": "C2/m", "property": "band gap", "method": {"name": "HSE06, without phonons or spin–orbit coupling", "program": "our DFT code", "known_error": "We have no test on a narrow gap among heavy atoms with 4f electrons in the core, and in our tests on 56 compounds of Tl, Pb or Bi, HSE06 without spin–orbit coupling missed the measured gap by 0.5 eV on average, and was usually too wide."}, "notes": ["HSE06's band edges were sought on its k-mesh, at points where the ground state's bands lie at or near their edges, and where its own levels pointed to a narrower gap. So a place that symmetry doesn't fix is usually taken from those bands, and is only rough.", "Real 4f levels can lie within the gap, and absorb light below it.", "Coordinates of k are in the reciprocal axes of the conventional cell.", "The remaining notes are on the crystal's structure and ground state.", "Er is calculated as trivalent, with its 4f electrons held in the core, so their moment and levels are left out. Its PAW file is pslibrary's, regenerated with an added f projector that was set by agreement with VASP.", "The ground state's values with spin–orbit coupling are our DFT code's without it, plus the changes that VASP finds in r²SCAN, since our DFT code can't add it with our PAW files that hold 4f electrons in the core."], "caution": "Some of these results are doubtful; see the notes after them.", "values": {"band_gap_eV": 0.8, "gap_type": "indirect", "valence_top_at": "zone-boundary point k = (0, 0, 0.5)", "conduction_bottom_at": "near k = (0.54, 0.39, −0.36)", "least_direct_gap_eV": 1.32, "least_direct_gap_at": "zone-boundary point k = (0, 0, 0.5)", "band_gap_with_spin_orbit_eV": null}, "structure": {"cell": {"a": 7.49, "b": 12.966, "c": 8.452, "beta": 107.17}, "sites": [["Tl", "2a", 0, 0, 0], ["Tl", "4g", 0, 0.3296, 0], ["Er", "4h", 0, 0.1661, 0.5], ["Sc", "2d", 0, 0.5, 0.5], ["Te", "4i", 0.2464, 0, 0.7124], ["Te", "8j", 0.2318, 0.3378, 0.7091]], "relaxed_in": "r²SCAN+rVV10", "starting_structure": "a calculated one from the Alexandria database"}, "ground_state": {"method": "r²SCAN+rVV10", "program": "our DFT code", "energy_above_hull_meV_per_atom": 3, "band_gap_eV": 0.52, "band_gap_with_spin_orbit_eV": 0.41, "magnetic_order_without_4f_moments": "none"}, "notes_on_the_results": {"notes": ["The gap with spin–orbit coupling isn't calculated, since our PAW files with 4f electrons in the core are only scalar-relativistic. The change that VASP finds in the ground state's gap can't stand in for it, since that gap is closed or may be inverted.", "Spin–orbit coupling, which is left out, may narrow this gap, or close or invert one so narrow.", "The remaining notes are on the crystal's structure and ground state.", "The ground state's band edges weren't searched for again with spin–orbit coupling, so its gap with that may be too wide."]}, "run_times": {"this_property": ["Our DFT code, HSE06 single point with band energies (12 atoms, 45 k-points, bands at 7 k-points): 9.7 min on 16 vCPUs (Intel Xeon)."]}}